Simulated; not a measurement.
{"formula": "Ag3(AsF6)Cl2", "space_group": "C2/m", "property": "relaxed structure and formation energy", "method": {"name": "r²SCAN", "program": "dft", "known_error": "On oxides and halides in our tests, it missed measured formation enthalpies by 0.07 eV per atom and volumes by 1% on average. Its competing phases and elements may have used any of our builds. Put on one zero, their energies agreed within 0.13 meV per atom in nine of ten, but about one magnetic run in fifty ended in another state."}, "notes": ["The hull is built from a list of measured and predicted phases of these elements, in the same method. Most of those were relaxed by a learned potential and then loosely by DFT, which in a few left the potential's cell as it was.", "In our tests the cohesive energies of 22 transition metals missed by 0.4 eV per atom on average, and a compound carries its elements' errors in proportion.", "A label such as Ag1 counts that element's sites, in the structure's order.", "The formation energy is relative to fcc Ag, black As (not its usual form), Cl₂ molecules and F₂ molecules.", "Our list of phases has no other structure of this formula, so none was compared.", "r²SCAN puts Cu's and Ag's filled d levels too high, so such a compound's gap is typically 1 to 2 eV too narrow, and can close."], "structure": {"cell": {"a": 13.465, "b": 6.637, "c": 4.651, "beta": 94.53}, "sites": [["Ag", "2a", 0, 0, 0], ["Ag", "4f", 0.25, 0.25, 0.5], ["As", "2d", 0, 0.5, 0.5], ["Cl", "4i", 0.1842, 0, 0.1413], ["F", "4i", 0.4058, 0, 0.7345], ["F", "8j", 0.0636, 0.3129, 0.7041]], "relaxed_in": "r²SCAN", "before_relaxation": {"source": "a calculated one from the Alexandria database", "space_group": "C2/m", "cell": {"a": 13.889, "b": 6.908, "c": 4.936, "beta": 99.38}, "sites": [["Ag", "2a", 0, 0, 0], ["Ag", "4f", 0.25, 0.25, 0.5], ["As", "2d", 0, 0.5, 0.5], ["Cl", "4i", 0.1798, 0, 0.1719], ["F", "4i", 0.4078, 0, 0.7113], ["F", "8j", 0.0649, 0.3167, 0.7082]]}}, "values": {"formation_energy_eV_per_atom": -1.599, "energy_above_hull_meV_per_atom": 1, "cohesive_energy_eV_per_atom": 3.21, "band_gap_eV": 2.2, "gap_is_direct": false, "least_direct_gap_eV": 2.23, "density_g_per_cm3": 4.68, "volume_Å3_per_atom": 17.26, "magnetic_order": "none", "dimensions_of_bonding": 3, "is_polar": false, "nearest_neighbours_Å": {"As–F": 1.74, "Ag–Cl": 2.47}, "neighbours": {"Ag1": "2 Cl at 2.52 Å and 4 F at 2.67 Å", "Ag2": "2 Cl at 2.47 Å (180° apart) and 4 F (2 at 2.78 and 2 at 2.82 Å)", "As": "6 F (2 at 1.74 and 4 at 1.75 Å) [AsF₆ octahedron]", "Cl": "3 Ag (2 at 2.47 and 1 at 2.52 Å)", "F1": "1 As at 1.74 Å and 2 Ag at 2.82 Å", "F2": "1 As at 1.75 Å and 2 Ag at 2.67 and 2.78 Å"}, "shortest_distances_of_other_pairs_Å": {"Ag–Ag": 3.32}, "lowest_mixture_of_other_formulas": [{"formula": "AgAsF6", "space_group": "R-3", "share_of_atoms": 0.667, "formation_energy_eV_per_atom": -2.079, "structure_is_from": "Alexandria"}, {"formula": "AgCl", "space_group": "Fm-3m", "share_of_atoms": 0.333, "formation_energy_eV_per_atom": -0.642, "structure_is_from": "the Materials Project"}], "energy_above_that_mixture_meV_per_atom": 1}, "notes_on_the_results": {"notes": ["DFT reaches this structure both by itself and after a learned potential has taken the relaxation's first steps. No distortion of lower symmetry was looked for, except any that an order of spins or orbitals brings, so the crystal may be unstable against one.", "Through its 2 Cl and 4 F, Ag1 shares corners with 8 Ag (Ag–Cl/F–Ag 113 to 118°) and 4 As. Through its 2 Cl and 4 F, Ag2 shares edges with 2 Ag and 2 As, and corners with 4 Ag (Ag–Cl/F–Ag 113 to 118°). Through its 6 F, As shares edges with 4 Ag, and corners with 4 Ag.", "No moments survive from a start with parallel spins.", "The band gap is indirect, from the zone-boundary point k = (1, 0, −0.5) to Γ. The least direct gap lies at Γ. Here k is in the reciprocal axes of the conventional cell."]}, "run_times": {"relaxation_and_ground_state": ["The learned potential PET-MAD, first guess at the structure, which DFT may not use (12 atoms): 13 s on 4 vCPUs (AMD EPYC).", "r²SCAN single point, 2 runs (12 atoms, 48 k-points, spin-polarised): 14 to 15 s each on 4 vCPUs (AMD EPYC).", "r²SCAN relaxation, 3 runs (12 atoms): from 9 s (36 k-points, 2 steps) to 23 s (48 k-points, 10 steps) on 4 vCPUs (AMD EPYC), summing to 47 s.", "r²SCAN relaxation (12 atoms, 192 k-points, 2 steps): 11 s on 16 vCPUs (AMD EPYC).", "r²SCAN single point with band energies (12 atoms, 48 k-points, bands at 108 k-points): 8 s on 16 vCPUs (AMD EPYC).", "r²SCAN single point with band energies (12 atoms, 48 k-points, bands at 10 k-points): 9 s on 4 vCPUs (AMD EPYC).", "Together these used 12 vCPU-minutes."]}}